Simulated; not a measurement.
{"formula": "KNbSiO5", "space_group": "C2/c", "property": "effective masses", "method": {"name": "r²SCAN without spin–orbit coupling or phonons, as the bare bands' conductivity masses, averaged over each edge's carriers at 300 K", "program": "The DFT code and BoltzTraP2 26.3.1", "known_error": "We have no test on bands as narrow as its holes', whose masses depend strongly on the functional, and whose real carriers often hop as small polarons, while in our tests the electrons' masses of 12 semiconductors were 8% off HSE06's."}, "notes": ["A carrier's mass is the harmonic mean over directions.", "The distance to the next band is the least at one k-point, among the states within 0.1 eV of the edge.", "Coordinates of k are in the reciprocal axes of the conventional cell.", "The remaining notes are on the crystal's structure and ground state.", "In a wide-gap oxide of Ti, V, Nb, Ta, Mo or W, the gap in r²SCAN is typically 0 to 15% below the measured edge of absorption, by our tests."], "structure": {"cell": {"a": 6.931, "b": 9.022, "c": 7.438, "beta": 115.94}, "sites": [["K", "4e", 0, 0.3314, 0.25], ["Nb", "4a", 0, 0, 0], ["Si", "4e", 0, 0.6874, 0.25], ["O", "4e", 0, 0.0575, 0.25], ["O", "8f", 0.0801, 0.2059, 0.6165], ["O", "8f", 0.1971, 0.4222, 0.8918]], "relaxed_in": "r²SCAN", "starting_structure": "a calculated one from the Alexandria database"}, "values": {"electron_mass_mₑ": 1.4, "electron_masses_by_direction_mₑ": {"at 4° from c": 0.55, "at 4° from the normal to the bc plane": 4.7, "along b": 11}, "electron_density_of_states_mass_mₑ": 3.6, "effective_density_of_conduction_states_at_300_K_per_cm3": 1.7e+20, "conduction_bottom_at": "zone-boundary point k = (0.5, 0.5, 0)", "distance_to_the_next_conduction_band_eV": 0.2, "hole_mass_mₑ": 3.9, "hole_masses_by_direction_mₑ": {"at 18° from the normal to the bc plane": 2.2, "at 18° from c": 5.3, "along b": 7.0}, "hole_density_of_states_mass_mₑ": 5.7, "effective_density_of_valence_states_at_300_K_per_cm3": 3.4e+20, "valence_top_at": "near k = (0.46, 0, −0.13)", "distance_to_the_next_valence_band_eV": 0.0}, "ground_state": {"method": "r²SCAN", "program": "dft", "energy_above_hull_meV_per_atom": 62, "magnetic_order": "none"}, "run_times": {"this_property": ["r²SCAN single point with band energies, 5 runs (16 atoms, 48 k-points): from 5 s (bands at 268 k-points) to 21 s (bands at 320 k-points) on 16 vCPUs, summing to 66 s.", "r²SCAN single point with band energies (16 atoms, 48 k-points, bands at 1 k-point): 18 s on 4 vCPUs (Intel Xeon).", "BoltzTraP2, band interpolation and Boltzmann transport (16 atoms, 7 bands, 598 irreducible k-points): 8 s on 4 vCPUs (AMD EPYC).", "Together these used 19 vCPU-minutes."]}}